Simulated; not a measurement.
{"formula": "TiPO4", "space_group": "Cmcm", "property": "lattice thermal conductivity", "of": {"temperature_K": 600}, "method": {"name": "the phonons' Boltzmann equation with three-phonon, four-phonon and isotope scattering but none by spins, and wave-like tunnelling between branches, on forces from r²SCAN+U", "program": "The DFT code, phono3py 4.13 and FourPhonon 1.3, with our own scripts for the force constants", "known_error": "In our test of r²SCAN near 300 K on 44 crystals that are bonded in three dimensions, it lay typically 13% above single crystals' measured values and 50% above polycrystals', and one in ten was off by a factor of 2. None of those was a metal or a magnet, or held hydrogen."}, "notes": ["The conductivity is a mean over directions, for the perfect lattice as it is at 0 K, whether or not that survives to this temperature.", "The force constants were fitted to the forces in 58 randomly displaced supercells, with Born charges found by perturbation theory with PBEsol+U, on the crystal as relaxed in that, with a U of 4 eV on Ti.", "The strongest bonds set the cubic forces' share, which says little of a loosely held atom.", "The carriers' medians are weighted by the heat that each mode carries, and that of the free path needn't be the product of the other two. These medians follow whichever modes still carry the heat, so more scattering can raise them.", "Branches are counted from the lowest at each wavevector.", "The phonons' mesh has 630 wavevectors, and a listed mode's share of the heat is that of all its equivalent wavevectors together. The modes nearest Γ also stand for the longer waves that the mesh misses, so their shares, and those of the lowest frequencies, depend on the mesh.", "Tunnelling between branches is in the conductivity, and is left out of the shares of the heat and of the medians.", "The grains' walls are taken to scatter every phonon. The values by axis within one grain have the bulk crystal's tunnelling.", "An element's sites are numbered in the order in which the structure lists them.", "The heat capacity and the diffusivity too are the vibrations' alone.", "Wavevectors q are in the reciprocal axes of the conventional cell.", "The remaining notes are on the crystal's structure and ground state.", "r²SCAN+U can choose the wrong magnetic order, or give one to a crystal that really has none.", "A U can give moments to a compound with one d electron that really has none, as it does the metal SrVO₃, and VO₂, whose ions really pair."], "values": {"conductivity_W_per_m_K": 8.3, "conductivity_by_axis_W_per_m_K": {"a": 10, "b": 7.3, "c": 7.5}, "isotopically_pure_conductivity_W_per_m_K": 8.4, "conductivity_in_100_nm_grains_W_per_m_K": 6.4, "conductivity_by_axis_within_one_100_nm_grain_W_per_m_K": {"a": 7.8, "b": 5.2, "c": 6.0}, "frequency_below_which_heat_is_carried_in_100_nm_grains_cm-1": {"50%": 124, "90%": 293}, "percent_of_heat_by_the_lowest_three_branches_in_100_nm_grains": 67, "lattice_thermal_diffusivity_mm2_per_s": 2.6, "isochoric_heat_capacity_MJ_per_m3_K": 3.17, "heat_carriers": {"median_free_path_nm": 17, "median_speed_km_per_s": 3.9, "median_lifetime_ps": 4.2, "percent_of_heat_capacity_that_carries_half_the_heat": 1.5}, "frequency_below_which_heat_is_carried_cm-1": {"50%": 105, "90%": 260}, "percent_of_heat_by_frequency_cm-1": {"0 to 50": 17, "50 to 100": 29, "100 to 150": 26, "150 to 200": 10, "200 to 250": 6, "250 to 300": 4, "300 to 350": 3, "over 350": 5}, "percent_of_heat_by_branch": {"1": 31, "2": 22, "3": 22, "4": 3, "5": 3, "6": 3, "7 to 36": 16}, "modes_that_carry_the_most_heat": [{"branch": 3, "at": "q = (0, 1/5, 0)", "equivalent_wavevectors": 2, "frequency_cm-1": 56, "speed_km_per_s": 6.6, "lifetime_ps": 22, "percent_of_heat": 2.5}, {"branch": 3, "at": "q = (1/9, 0, 0)", "equivalent_wavevectors": 2, "frequency_cm-1": 62, "speed_km_per_s": 8.7, "lifetime_ps": 14, "percent_of_heat": 2.1}, {"branch": 1, "at": "q = (1/9, 1/5, 0)", "equivalent_wavevectors": 4, "frequency_cm-1": 45, "speed_km_per_s": 4.0, "lifetime_ps": 32, "percent_of_heat": 2.1}, {"branch": 1, "at": "q = (1/9, 0, 1/7)", "equivalent_wavevectors": 4, "frequency_cm-1": 35, "speed_km_per_s": 3.6, "lifetime_ps": 41, "percent_of_heat": 2.0}, {"branch": 1, "at": "q = (1/9, 1/5, 1/7)", "equivalent_wavevectors": 8, "frequency_cm-1": 50, "speed_km_per_s": 4.3, "lifetime_ps": 15, "percent_of_heat": 2.0}, {"branch": 3, "at": "q = (1/9, 1/5, 0)", "equivalent_wavevectors": 4, "frequency_cm-1": 82, "speed_km_per_s": 7.7, "lifetime_ps": 8.3, "percent_of_heat": 2.0}, {"branch": 1, "at": "q = (1/9, 0, 0)", "equivalent_wavevectors": 2, "frequency_cm-1": 29, "speed_km_per_s": 4.1, "lifetime_ps": 57, "percent_of_heat": 1.9}, {"branch": 2, "at": "q = (1/9, 1/5, 1/7)", "equivalent_wavevectors": 8, "frequency_cm-1": 59, "speed_km_per_s": 4.4, "lifetime_ps": 13, "percent_of_heat": 1.7}], "heat_capacity_weighted_anharmonic_linewidth_percent_of_frequency": 2.4, "cubic_forces_at_classical_thermal_displacements_percent_of_harmonic": 18, "four_phonon_percent_of_heat_carrying_phonons_scattering": 9, "tunnelling_percent_of_conductivity": 6}, "structure": {"cell": {"a": 5.305, "b": 7.932, "c": 6.434}, "sites": [["Ti", "4a", 0, 0, 0], ["P", "4c", 0, 0.3496, 0.25], ["O", "8f", 0, 0.2423, 0.0541], ["O", "8g", 0.2411, 0.4617, 0.25]], "relaxed_in": "r²SCAN+U (U = 1.4 eV on Ti)", "starting_structure": "a measured one from the Crystallography Open Database"}, "ground_state": {"method": "r²SCAN+U", "program": "dft", "energy_above_hull_meV_per_atom": 0, "magnetic_order": "antiferromagnetic"}, "notes_on_the_results": {"notes": ["The forces are those of the antiferromagnetic state that was calculated, at 0 K. Its spins or orbitals then have less symmetry than the crystal, so the fit averages the force constants over their domains, and misses the harmonic forces by 0.3%. Heat that the spins carry is left out, and so is their scattering of phonons. That scattering would lower the lattice's part, above all where the spins are disordered. In our test at 300 K, MnF₂, MnO and MnTe, and NiO and Fe₂O₃ with a U, came out at 0.7 to 1.4 times their measured conductivities, but Cr₂O₃ at 3.4 times.", "The conductivity would be 10% higher without four-phonon scattering, and unchanged in the relaxation-time approximation.", "Our own correction for the longest sound waves, which phono3py's mesh samples poorly, gives 11% of the conductivity.", "Tunnelling isn't calculated again for the mean values without four-phonon scattering, with one isotope of each element and in grains, but is held at 0.51 W/(m K).", "By the fitted force constants, the lowest optical mode at Γ is 170 cm⁻¹, moving the atoms mostly along c, with 69% of its kinetic energy on O (65% on O1) and 31% on P; and the lowest mode of the waves that double the cell, at q = (1/2, 1/2, 0), is 104 cm⁻¹, moving the atoms mostly along b, with 44% of its kinetic energy on O (26% on O1 and 19% on O2), 35% on Ti and 21% on P.", "A separate calculation of its harmonic spectrum, by frozen waves, found no imaginary mode at its own wavevectors."]}, "run_times": {"this_property": ["Drawing of randomly displaced supercells: 3 s on 4 vCPUs (AMD EPYC).", "r²SCAN+U single point, 62 runs (spin-polarised): from 21 s (96 atoms, 3 k-points) to 2.0 min (120 atoms, 2×2×2 k-mesh) on 16 vCPUs (AMD EPYC), summing to 45 min.", "PBEsol+U single point, 4 runs (24 atoms, spin-polarised): from 11 s (36 k-points) to 12 s (24 k-points, light settings) on 4 vCPUs (AMD EPYC), summing to 45 s.", "PBEsol+U single point (24 atoms, 144 k-points, spin-polarised): 11 s on 16 vCPUs (AMD EPYC).", "PBEsol+U search for the lowest filling of the orbitals, 2 runs (24 atoms, 12 k-points, spin-polarised, light settings): 6 to 41 s each on 4 vCPUs (AMD EPYC).", "PBEsol+U relaxation (24 atoms, 36 k-points, spin-polarised, 7 steps): 16 s on 16 vCPUs (AMD EPYC).", "PBEsol+U single point with band energies, 3 runs (24 atoms, 144 k-points, spin-polarised): from 13 s (bands at 17 k-points) to 23 s (bands at 95 k-points) on 16 vCPUs (AMD EPYC), summing to 55 s.", "PBEsol+U DFPT permittivity and Born charges with their ground state (24 atoms, 36 k-points, spin-polarised): 98 s on 16 vCPUs (AMD EPYC).", "phono3py and FourPhonon, phonon Boltzmann transport with three-phonon scattering and randomly sampled four-phonon processes, after a fit of force constants to given forces (12 atoms, 630 three-phonon q-points): 3.7 min on 16 vCPUs (AMD EPYC).", "Together these used 14 vCPU-hours."]}}